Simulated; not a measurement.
{"formula": "La6P2Se3S", "space_group": "C2/m", "property": "surface energy and work function", "of": {"face": "(1 0 0)", "termination": "La2PSe, with La2SeS at 3.02 Å beneath it as cut"}, "method": {"name": "r²SCAN+rVV10 on a slab", "program": "dft", "known_error": "In our r²SCAN tests, work functions were 0.2 eV too low on average and up to 0.7 (37 faces of 16 crystals), and five elements' mean surface energies within 21% of measurement; compounds' are untested."}, "notes": ["The surface stress is rough: in our test on one face of a metal, it went from 0.8 to 1.9 N/m with the mesh and the thickness.", "The cut breaks 5.5 La–P (2.96 Å) and 5.5 La–Se (3.07 Å) bonds per nm², for the two new faces together.", "The slab is bare and stoichiometric. A learned potential (PET-OMat) chose its cut and starting positions, from which r²SCAN+rVV10 relaxed it. A reconstruction may have been missed, and no other thickness was tried."], "values": {"surface_energy_J_per_m2": 0.83, "work_function_eV": 2.62, "tensile_surface_stress_averaged_over_directions_N_per_m": 1.2, "outer_atoms_move_out_from_slab_middle_A": {"La": -0.15, "P": 0.02, "Se": 0.12}}, "structure": {"cell": {"a": 18.652, "b": 4.253, "c": 8.564, "beta": 103.93}, "sites": [["La", "4i", 0.1639, 0, 0.5936], ["La", "4i", 0.1707, 0, 0.074], ["La", "4i", 0.4959, 0, 0.2573], ["P", "4i", 0.3341, 0, 0.1683], ["Se", "2a", 0, 0, 0], ["Se", "4i", 0.3336, 0, 0.6663], ["S", "2c", 0, 0, 0.5]], "relaxed_in": "r²SCAN+rVV10", "starting_structure": "a calculated one from the Alexandria database", "slab": {"atoms": 24, "thickness_A": 18.1, "surface_cell": {"a": 4.25, "b": 8.56, "gamma": 90.0}}}, "ground_state": {"method": "r²SCAN+rVV10", "program": "dft", "energy_above_hull_meV_per_atom": 2, "magnetic_order": "none"}, "notes_on_the_results": {"notes": ["Another cut of this face gives 0.78 J/m², as the mean of its two sides."]}, "run_times": {"this_property": ["The learned potential PET-OMat, first guess at the structure, which DFT may not use (12 atoms): 10 s on 4 vCPUs (AMD EPYC).", "The learned potential PET-OMat, screening and relaxations of candidate slabs, 3 runs (at most 112 atoms): from 27 s (1 face) to 4.1 min (17 faces) on 16 vCPUs, summing to 5.1 min.", "r²SCAN+rVV10 relaxation in a fixed cell, 5 runs (cell with vacuum): from 49 s (24 atoms, 45 k-points, 4 steps) to 2.4 min (24 atoms, 36 k-points, 5 steps) on 16 vCPUs (Intel Xeon), summing to 8.3 min.", "r²SCAN+rVV10 single point, 9 runs: from 24 s (24 atoms, 91 k-points, cell with vacuum) to 95 s (48 atoms, 30 k-points, cell with vacuum) on 16 vCPUs, summing to 9.4 min.", "Together these used 6.1 vCPU-hours.", "These runs were for 5 cuts of its faces together."]}}